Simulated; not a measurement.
{"formula": "CoB", "space_group": "Pnma", "property": "phonon spectrum", "method": {"name": "harmonic phonons by finite displacements in r²SCAN", "program": "The DFT code for the forces and phonopy 4.13 for the interpolation, with our own scripts for the force constants and sums", "known_error": "In our tests on crystals that r²SCAN makes metals without moments, the entropy at 298 K was typically 2% from the measured one and at worst 13% too low (13 crystals), the highest optical frequency at Γ, without any longitudinal shift, typically 4% and at worst 14% (14), and the zone's boundary wasn't tested."}, "notes": ["The force constants are from frozen waves at 15 distinct wavevectors, on a superlattice that is at least 11 Å across.", "The electrons are smeared by 0.15 eV, which weakens any anomaly that comes from the Fermi surface.", "The sums over the modes are given whether or not the crystal survives to each temperature, and leave out anharmonicity, thermal expansion and the electrons' part.", "The k-points can move a metal's low modes far: in our tests a denser mesh raised one by half in one metal, and made a large imaginary one real in another.", "An instability that the Fermi surface causes between the calculated wavevectors could be missed, as could a weak one to a uniform strain.", "The Debye temperature is that of a Debye spectrum with the same mean frequency, and can lie far from the usual one, which rests on the sound waves.", "The dispersion's lines are in the reciprocal axes of the conventional cell, and run from Γ up to the wave that doubles the primitive cell. A point with * is interpolated, which is least sure for the lowest branches, and can make a real mode imaginary.", "Wavevectors q are in the reciprocal axes of the conventional cell."], "caution": "Some of these results are doubtful; see the notes after them.", "structure": {"cell": {"a": 5.114, "b": 3.044, "c": 3.881}, "sites": [["Co", "4c", 0.1771, 0.25, 0.1275], ["B", "4c", 0.0323, 0.25, 0.6251]], "relaxed_in": "r²SCAN", "starting_structure": "a measured one from the Crystallography Open Database"}, "values": {"has_imaginary_modes": false, "highest_frequency_cm-1": 789, "optical_frequencies_at_gamma_cm-1": [202, 206, 234, 245, 273, 284, 291, 312, 353, 462, 470, 510, 518, 544, 549, 565, 629, 642, 660, 730, 735], "frequencies_at_zone_boundary_cm-1": {"q = (1/2, 0, 0)": [137, 137, 138, 138, 221, 221, 239, 239, 304, 304, 323, 323, 463, 463, 525, 525, 557, 557, 612, 612, 659, 659, 730, 730], "q = (0, 0, 1/2)": [171, 171, 208, 208, 232, 232, 260, 260, 289, 289, 309, 309, 466, 466, 506, 506, 564, 564, 605, 605, 662, 662, 724, 724], "q = (0, 1/2, 1/2)": [175, 175, 202, 202, 218, 218, 227, 227, 294, 294, 345, 345, 522, 522, 530, 530, 540, 540, 548, 548, 696, 696, 789, 789], "q = (0, 1/2, 0)": [184, 184, 210, 210, 249, 249, 265, 265, 289, 289, 289, 289, 530, 530, 530, 530, 541, 541, 541, 541, 698, 698, 736, 736], "q = (1/2, 1/2, 1/2)": [186, 186, 186, 186, 229, 229, 229, 229, 322, 322, 322, 322, 526, 526, 526, 526, 544, 544, 544, 544, 739, 739, 739, 739], "q = (1/2, 1/2, 0)": [192, 192, 192, 192, 263, 263, 263, 263, 294, 294, 294, 294, 528, 528, 528, 528, 545, 545, 545, 545, 715, 715, 715, 715], "q = (1/2, 0, 1/2)": [194, 194, 210, 210, 223, 223, 248, 248, 295, 295, 308, 308, 468, 468, 528, 528, 530, 530, 640, 640, 652, 652, 722, 722]}, "dispersion_cm-1": {"(ζ, 0, 0)": {"ζ = 0": [0, 0, 0, 202, 206, 234, 245, 273, 284, 291, 312, 353, 462, 470, 510, 518, 544, 549, 565, 629, 642, 660, 730, 735], "ζ = 1/8*": [37, 38, 65, 197, 202, 234, 239, 283, 286, 288, 312, 349, 462, 469, 511, 528, 542, 550, 565, 629, 644, 661, 729, 735], "ζ = 1/4*": [73, 74, 125, 183, 190, 233, 235, 277, 292, 298, 310, 342, 461, 467, 514, 537, 546, 561, 564, 629, 647, 663, 729, 733], "ζ = 3/8*": [106, 108, 160, 162, 186, 234, 234, 258, 299, 308, 312, 332, 462, 465, 519, 531, 552, 561, 589, 625, 653, 663, 730, 732], "ζ = 1/2": [137, 137, 138, 138, 221, 221, 239, 239, 304, 304, 323, 323, 463, 463, 525, 525, 557, 557, 612, 612, 659, 659, 730, 730]}, "(0, ζ, 0)": {"ζ = 0": [0, 0, 0, 202, 206, 234, 245, 273, 284, 291, 312, 353, 462, 470, 510, 518, 544, 549, 565, 629, 642, 660, 730, 735], "ζ = 1/8*": [52, 73, 109, 198, 209, 242, 246, 269, 276, 296, 311, 349, 479, 495, 518, 521, 543, 543, 559, 616, 642, 660, 733, 738], "ζ = 1/4*": [105, 142, 194, 195, 210, 248, 253, 255, 280, 290, 306, 338, 499, 522, 528, 532, 539, 548, 551, 586, 657, 664, 726, 751], "ζ = 3/8*": [151, 194, 203, 208, 228, 245, 269, 270, 275, 276, 298, 315, 517, 525, 533, 535, 537, 541, 550, 558, 679, 701, 714, 752], "ζ = 1/2": [184, 184, 210, 210, 249, 249, 265, 265, 289, 289, 289, 289, 530, 530, 530, 530, 541, 541, 541, 541, 698, 698, 736, 736]}, "(0, 0, ζ)": {"ζ = 0": [0, 0, 0, 202, 206, 234, 245, 273, 284, 291, 312, 353, 462, 470, 510, 518, 544, 549, 565, 629, 642, 660, 730, 735], "ζ = 1/8*": [50, 58, 91, 208, 209, 230, 255, 261, 280, 304, 307, 349, 462, 470, 508, 516, 549, 569, 570, 616, 653, 660, 728, 735], "ζ = 1/4": [94, 113, 172, 216, 223, 223, 247, 268, 274, 294, 317, 339, 463, 469, 506, 513, 550, 578, 597, 611, 659, 663, 725, 732], "ζ = 3/8*": [134, 164, 200, 223, 238, 241, 244, 245, 277, 292, 314, 324, 464, 468, 505, 509, 553, 580, 590, 620, 659, 666, 723, 728], "ζ = 1/2": [171, 171, 208, 208, 232, 232, 260, 260, 289, 289, 309, 309, 466, 466, 506, 506, 564, 564, 605, 605, 662, 662, 724, 724]}}, "density_of_states": {"bin_width_cm-1": 40, "percent_of_modes": [0, 0, 1, 3, 9, 13, 8, 12, 4, 0, 0, 2, 6, 19, 4, 2, 6, 3, 7, 2]}, "mean_frequency_cm-1": 418, "mean_frequency_by_element_cm-1": {"Co": 256, "B": 580}, "debye_temperature_of_the_mean_frequency_K": 801, "widest_gap_cm-1": 108, "branch_groups": [{"branches": 12, "range_cm-1": [0, 353], "kinetic_energy_percent": {"Co": 96}}, {"branches": 12, "range_cm-1": [461, 789], "kinetic_energy_percent": {"B": 96}}], "zero_point_energy_meV_per_atom": 77.7, "vibrational_free_energy_meV_per_atom": {"50 K": 78, "100 K": 77, "200 K": 71, "298 K": 59, "600 K": -11, "1000 K": -159}, "vibrational_entropy_J_per_K_mol_atoms": {"50 K": 0.3, "100 K": 2.3, "200 K": 8.6, "298 K": 14.8, "600 K": 29.2, "1000 K": 41.1}, "isochoric_heat_capacity_J_per_K_mol_atoms": {"50 K": 1.1, "100 K": 5.4, "200 K": 13.1, "298 K": 17.7, "600 K": 22.6, "1000 K": 24.1}, "isochoric_specific_heat_at_298_K_J_per_g_K": 0.507, "mean_on_site_force_constant_N_per_m": {"Co": 254, "B": 223}, "rms_displacement_along_one_axis_at_298_K_Å": {"Co": 0.054, "B": 0.063}, "rms_displacement_along_one_axis_at_0_K_Å": {"Co": 0.035, "B": 0.054}, "rms_displacement_by_axis_at_298_K_Å": {"Co": {"a": 0.057, "b": 0.054, "c": 0.05}, "B": {"a": 0.067, "b": 0.06, "c": 0.063}}}, "measured": ["Measured: Debye temperature 696 K (calorimetric, low-temperature specific heat).", "Measured: heat capacity 34.6 J/(mol K), or 17.3 J/(K·mol of atoms) (B27, 298 K).", "Measured: heat capacity 34.6 J/(mol K) (B27, 298 K).", "Measured: standard entropy 30.6 J/(mol K), or 15.3 J/(K·mol of atoms) (298 K).", "Measured: standard entropy 30.6 J/(mol K) (298 K).", "Measured: standard entropy 15.2 J/(K·mol of atoms) (B27, 298 K)."], "ground_state": {"method": "r²SCAN", "program": "dft", "energy_above_hull_meV_per_atom": 0, "magnetic_order": "none"}, "notes_on_the_results": {"notes": ["The zone's boundary is listed only where a wave doubles the cell. The softest mode there has 91% of its kinetic energy on Co, and moves the atoms mostly along b. Co moves furthest.", "It's calculated as a metal, without LO–TO splitting, so if the real crystal has a gap, the top of each band of modes may be too low.", "The remaining notes are on the crystal's structure and ground state.", "The ground state's bands, in r²SCAN, touch or overlap only slightly, and that functional can close a real gap."]}, "run_times": {"this_property": ["r²SCAN single point (8 atoms, 1,920 k-points): 19 s on 4 vCPUs (AMD EPYC).", "r²SCAN single point, 70 runs: from 16 s (8 atoms, 1,920 k-points) to 2.8 min (32 atoms, 480 k-points) on 16 vCPUs, summing to 89 min.", "phonopy, phonon spectrum and thermal properties from given force constants (8 atoms): 3 s on 4 vCPUs (Intel Xeon).", "phonopy, phonon density of states from given force constants (8 atoms): 2 s on 4 vCPUs (Intel Xeon).", "phonopy, phonon dispersion from given force constants (8 atoms): 2 s on 4 vCPUs (Intel Xeon).", "Together these used 24 vCPU-hours."]}}